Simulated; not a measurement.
{"material": "amorphous SiO₂ on SiGe", "family": "amorphous oxides melted in DFT on cubic channels", "design": {"channel": "SiGe", "host": "Si", "guest": null, "share": 0.3, "nitrogen": 0}, "what": "one periodic stack of amorphous SiO₂ and SiGe(001), with two interfaces", "formula": "Ge44O106Si89", "method": "A stack is periodic, with two abrupt interfaces on SiGe(001), and has no native oxide, interlayer, hydrogen or fixed charge. The insulator has just enough extra anions to take the electrons of the faces' cut bonds. The channel is an unstrained, ordered cell of eight atoms, and not a random alloy. The insulator was first melted and quenched between the faces by the learned potential PET-MAD. It was melted again by Langevin dynamics in r²SCAN (420 eV, Γ point, steps of 3 fs, every mass set to 25 u), for 3.6 ps at 4500 K, and cooled over 8.1 ps. The channel was held as the potential had left it, and its outer three planes were freed below 1100 K. Then r²SCAN relaxed it for up to about eight steps at one k-point, with the channel's inner planes held, and lined up the two sides by the potentials at their atoms. The insulator's edges are medians over 6 cells of the glass alone, which PET-MAD quenched and r²SCAN relaxed. They are from PBE0 with 1/ε∞ of exact exchange, in one snapshot of PET-MAD's zero-point and 300 K vibrations. The channel's edges are HSE06's at r²SCAN's lattice, with the valence edge raised as spin–orbit coupling raises r²SCAN's. The code is our DFT code, but for the channel's lattice and spin–orbit shift and the glass's ε∞, which are VASP's.", "check_against_measurements": {"summary": "This method failed its check, on eight pairs whose measured values were already known, all by internal photoemission in one group. The insulator's conduction edge over the channel's valence edge was 0.46 eV off about its mean miss (root mean square), where 0.35 was asked. The same stacks gave about 0.6 without the DFT melt, and one value for every pair would give 0.22. The edge lay 0.4 eV too low on silicon, on average, with ZrO₂'s 0.9 eV too low, and 0.4 eV too high on Ge and GaAs. Barriers for holes weren't scored. The channel's gap, which the barrier for electrons subtracts, is unchecked, as are the density, the permittivity and the bonds.", "properties": {}}, "caveats": ["The channel's faces keep much of the shape that the potential gave them. In trials, about three quarters of silicon's bonds to the insulator outlasted the DFT melt, and a third of Ge's and GaAs's. A silica-rich glass may melt only in part, as half or more of a silica layer's bonds outlasted it too.", "A stack has a gap if r²SCAN gives it over 0.3 eV at its one k-point. The others are averaged in, and the mean is unsound if they are the majority.", "By our own rule, a cell is partly crystallised if its cations' strongest Bragg peak is over half a perfect crystal's. Glassy ones have 0.15 to 0.4 of it, and some lie between.", "The hybrid's gaps of these glasses can miss those of real films by about 2 eV either way. Silica's is 9.9 eV against a measured 8.9 (Afanas'ev and Stesmans, 2000)."], "this_stack": {"electron_barrier_ev": 3.686, "hole_barrier_ev": 5.263, "r2scan_gap_at_one_k_point_ev": 0.091}, "mean_of_all_stacks": {"electron_barrier_ev": 3.474, "hole_barrier_ev": 5.475, "percent_with_a_gap": 50.0}, "partly_crystallised": false, "strongest_bragg_peak_of_the_cations": 0.219, "mean_atom_of_the_channel_faces": {"bonds_to_insulator_anions": 2.062, "bonds_to_insulator_cations": 0.0, "bonds_along_the_face": 0.0, "share_with_under_four_bonds": 0.125}, "largest_force_left_ev_angstrom": 0.098, "without_the_dft_melt": {"electron_barrier_ev": 3.668, "hole_barrier_ev": 5.281}, "share_of_face_bonds_that_outlasted_the_dft_melt": 0.69, "share_of_insulator_bonds_that_outlasted_it": 0.72, "oxygen_oxygen_bonds": 0, "structure_from_learned_potential": {"lattice_angstrom": [[11.106, 0.0, 0.0], [0.0, 11.106, 0.0], [0.0, 0.0, 32.278]], "sites_fractional": [["Si", 0.9993, 0.9875, 0.4289], ["Ge", 0.2272, 0.2043, 0.4256], ["Si", 0.0333, 0.5143, 0.432], ["Ge", 0.2359, 0.7374, 0.4292], ["Si", 0.5428, 0.0207, 0.4352], ["Ge", 0.7463, 0.2361, 0.432], ["Si", 0.5071, 0.5062, 0.432], ["Ge", 0.7804, 0.7664, 0.4282], ["Si", 0.1268, 0.3692, 0.3882], ["Ge", 0.3923, 0.1126, 0.3886], ["Si", 0.1212, 0.8711, 0.3849], ["Ge", 0.3861, 0.628, 0.3876], ["Si", 0.624, 0.3751, 0.3898], ["Ge", 0.8853, 0.1233, 0.3872], ["Si", 0.6286, 0.8771, 0.3885], ["Ge", 0.8874, 0.6136, 0.3881], ["Si", 0.0032, 0.2521, 0.3443], ["Ge", 0.2521, 0.9977, 0.3449], ["Si", 0.0011, 0.7449, 0.3436], ["Ge", 0.2504, 0.4999, 0.3455], ["Si", 0.504, 0.2502, 0.3456], ["Ge", 0.7496, 0.0035, 0.3446], ["Si", 0.5061, 0.7548, 0.3449], ["Ge", 0.7478, 0.4985, 0.3458], ["Si", 0.1223, 0.125, 0.3011], ["Ge", 0.3778, 0.375, 0.3011], ["Si", 0.1223, 0.625, 0.3011], ["Ge", 0.3778, 0.875, 0.3011], ["Si", 0.6223, 0.125, 0.3011], ["Ge", 0.8778, 0.375, 0.3011], ["Si", 0.6223, 0.625, 0.3011], ["Ge", 0.8778, 0.875, 0.3011], ["Si", 0.0027, 0.0, 0.2581], ["Ge", 0.2472, 0.25, 0.2581], ["Si", 0.0027, 0.5, 0.2581], ["Ge", 0.2472, 0.75, 0.2581], ["Si", 0.5027, 0.0, 0.2581], ["Ge", 0.7472, 0.25, 0.2581], ["Si", 0.5027, 0.5, 0.2581], ["Ge", 0.7472, 0.75, 0.2581], ["Si", 0.1223, 0.375, 0.215], ["Ge", 0.3778, 0.125, 0.215], ["Si", 0.1223, 0.875, 0.215], ["Ge", 0.3778, 0.625, 0.215], ["Si", 0.6223, 0.375, 0.215], ["Ge", 0.8778, 0.125, 0.215], ["Si", 0.6223, 0.875, 0.215], ["Ge", 0.8778, 0.625, 0.215], ["Si", 0.0027, 0.25, 0.172], ["Ge", 0.2472, 0.0, 0.172], ["Si", 0.0027, 0.75, 0.172], ["Ge", 0.2472, 0.5, 0.172], ["Si", 0.5027, 0.25, 0.172], ["Ge", 0.7472, 0.0, 0.172], ["Si", 0.5027, 0.75, 0.172], ["Ge", 0.7472, 0.5, 0.172], ["Si", 0.1223, 0.125, 0.129], ["Ge", 0.3778, 0.375, 0.129], ["Si", 0.1223, 0.625, 0.129], ["Ge", 0.3778, 0.875, 0.129], ["Si", 0.6223, 0.125, 0.129], ["Ge", 0.8778, 0.375, 0.129], ["Si", 0.6223, 0.625, 0.129], ["Ge", 0.8778, 0.875, 0.129], ["Si", 0.0023, 0.0035, 0.0874], ["Ge", 0.2496, 0.2432, 0.0853], ["Si", 0.0095, 0.494, 0.0885], ["Ge", 0.2404, 0.7587, 0.0838], ["Si", 0.5011, 0.0033, 0.0857], ["Ge", 0.739, 0.2579, 0.0878], ["Si", 0.5028, 0.506, 0.0852], ["Ge", 0.7532, 0.7448, 0.0845], ["Si", 0.1175, 0.3636, 0.045], ["Ge", 0.3791, 0.1276, 0.0393], ["Si", 0.1158, 0.8954, 0.039], ["Ge", 0.3869, 0.6431, 0.0438], ["Si", 0.6215, 0.3818, 0.0413], ["Ge", 0.8782, 0.1351, 0.0508], ["Si", 0.6272, 0.8804, 0.0451], ["Ge", 0.9046, 0.6254, 0.0452], ["Si", 0.9738, 0.2594, 0.0025], ["Ge", 0.2548, 0.0009, 0.9889], ["Si", 0.0039, 0.7645, 0.997], ["Ge", 0.2623, 0.4895, 0.0132], ["Si", 0.5275, 0.2324, 0.9993], ["Ge", 0.7443, 0.0255, 0.0063], ["Si", 0.4803, 0.8016, 0.0015], ["Ge", 0.7862, 0.4829, 0.0055], ["O", 0.239, 0.2456, 0.9441], ["O", 0.2166, 0.2833, 0.5759], ["Si", 0.5858, 0.4651, 0.6669], ["Si", 0.6403, 0.6607, 0.5036], ["Si", 0.7123, 0.5593, 0.5907], ["O", 0.9764, 0.7349, 0.6081], ["O", 0.8275, 0.8507, 0.6568], ["Si", 0.5956, 0.0411, 0.5954], ["O", 0.8603, 0.3573, 0.7564], ["Si", 0.1825, 0.5424, 0.6259], ["Si", 0.4856, 0.7378, 0.9174], ["O", 0.166, 0.3709, 0.7411], ["O", 0.9695, 0.9999, 0.4786], ["O", 0.9748, 0.4569, 0.4734], ["Si", 0.8323, 0.6558, 0.7844], ["O", 0.8806, 0.773, 0.9684], ["O", 0.0639, 0.9229, 0.7369], ["O", 0.3368, 0.1653, 0.8757], ["O", 0.1259, 0.7089, 0.8132], ["Si", 0.1092, 0.8298, 0.8401], ["O", 0.7214, 0.0178, 0.7031], ["Si", 0.8056, 0.2729, 0.7923], ["Si", 0.0309, 0.0943, 0.5096], ["O", 0.2087, 0.5297, 0.9637], ["O", 0.2184, 0.0248, 0.9342], ["O", 0.4861, 0.2494, 0.9503], ["Si", 0.2411, 0.4071, 0.7832], ["O", 0.8805, 0.3622, 0.9872], ["O", 0.2994, 0.4949, 0.5995], ["O", 0.5286, 0.9661, 0.5595], ["O", 0.9652, 0.2974, 0.6293], ["O", 0.4783, 0.1357, 0.8102], ["O", 0.0185, 0.9193, 0.8169], ["O", 0.5749, 0.7241, 0.879], ["O", 0.1071, 0.1896, 0.8758], ["O", 0.3111, 0.0556, 0.5837], ["O", 0.6064, 0.4974, 0.6181], ["O", 0.3351, 0.5142, 0.7712], ["O", 0.3805, 0.6901, 0.8264], ["O", 0.5019, 0.3293, 0.8537], ["O", 0.5841, 0.5787, 0.4663], ["Si", 0.4916, 0.0006, 0.7927], ["O", 0.8013, 0.0242, 0.9548], ["Si", 0.8443, 0.7934, 0.611], ["O", 0.738, 0.6967, 0.6049], ["O", 0.5315, 0.1572, 0.616], ["O", 0.1939, 0.6869, 0.628], ["Si", 0.296, 0.5486, 0.9239], ["O", 0.9457, 0.0377, 0.89], ["O", 0.1154, 0.1183, 0.6168], ["Si", 0.9949, 0.158, 0.6409], ["O", 0.935, 0.3628, 0.5476], ["O", 0.3064, 0.2967, 0.8063], ["Si", 0.5129, 0.7247, 0.706], ["O", 0.8929, 0.8762, 0.4241], ["O", 0.9327, 0.5767, 0.8092], ["O", 0.7962, 0.7042, 0.8941], ["O", 0.2052, 0.6233, 0.8948], ["Si", 0.4616, 0.2032, 0.6571], ["O", 0.8379, 0.897, 0.5757], ["O", 0.9982, 0.1583, 0.9663], ["O", 0.3647, 0.8812, 0.9891], ["O", 0.4192, 0.6182, 0.9344], ["O", 0.3456, 0.419, 0.9088], ["Si", 0.1046, 0.9834, 0.6938], ["O", 0.4062, 0.4273, 0.4557], ["O", 0.8826, 0.0783, 0.626], ["O", 0.1608, 0.0453, 0.5233], ["Si", 0.3694, 0.8237, 0.8476], ["O", 0.3216, 0.2207, 0.6442], ["O", 0.3342, 0.879, 0.5283], ["Si", 0.3838, 0.9745, 0.7071], ["O", 0.5412, 0.5167, 0.8056], ["O", 0.4978, 0.9538, 0.4768], ["Si", 0.9338, 0.3364, 0.4986], ["Si", 0.849, 0.6581, 0.9371], ["O", 0.287, 0.2377, 0.4759], ["Si", 0.4785, 0.8883, 0.5214], ["Si", 0.0734, 0.5852, 0.7962], ["Si", 0.8278, 0.4569, 0.7212], ["O", 0.7162, 0.3512, 0.8202], ["O", 0.83, 0.4822, 0.6028], ["O", 0.6244, 0.9466, 0.6328], ["Si", 0.7005, 0.9031, 0.6731], ["O", 0.7211, 0.1808, 0.7667], ["O", 0.465, 0.0897, 0.6902], ["Si", 0.0972, 0.4757, 0.7136], ["O", 0.8947, 0.7757, 0.7667], ["Si", 0.3378, 0.363, 0.4932], ["Si", 0.8453, 0.0421, 0.5791], ["Si", 0.962, 0.172, 0.8669], ["Si", 0.7307, 0.0432, 0.7521], ["O", 0.1272, 0.0832, 0.4325], ["Si", 0.2906, 0.4011, 0.5617], ["O", 0.8751, 0.2328, 0.9037], ["O", 0.6242, 0.9718, 0.7752], ["O", 0.715, 0.4359, 0.69], ["O", 0.8032, 0.2951, 0.48], ["O", 0.0328, 0.231, 0.4913], ["Si", 0.2392, 0.9616, 0.5536], ["O", 0.0582, 0.7976, 0.8857], ["O", 0.0275, 0.1094, 0.6876], ["O", 0.5389, 0.7555, 0.5202], ["O", 0.5113, 0.3365, 0.6715], ["O", 0.6631, 0.511, 0.8728], ["O", 0.1801, 0.4943, 0.6731], ["O", 0.3933, 0.9765, 0.757], ["O", 0.0666, 0.4931, 0.6006], ["Si", 0.2191, 0.1491, 0.906], ["O", 0.7507, 0.7337, 0.4821], ["O", 0.7574, 0.5645, 0.959], ["O", 0.131, 0.6176, 0.4423], ["Si", 0.8971, 0.1086, 0.9318], ["O", 0.3719, 0.3851, 0.9929], ["O", 0.6312, 0.133, 0.9963], ["Si", 0.9611, 0.9039, 0.7713], ["O", 0.2412, 0.8892, 0.8408], ["O", 0.414, 0.3528, 0.5376], ["O", 0.2476, 0.0075, 0.6946], ["O", 0.7261, 0.6846, 0.8171], ["O", 0.9416, 0.1019, 0.549], ["O", 0.1431, 0.4684, 0.8145], ["O", 0.636, 0.1262, 0.4487], ["O", 0.153, 0.8726, 0.5793], ["O", 0.9793, 0.599, 0.9253], ["Si", 0.2455, 0.1699, 0.6053], ["O", 0.7128, 0.0957, 0.5722], ["O", 0.419, 0.8357, 0.6922], ["Si", 0.4035, 0.2324, 0.8369], ["O", 0.1145, 0.7483, 0.9634], ["Si", 0.9508, 0.406, 0.5951], ["O", 0.6789, 0.5706, 0.5414], ["O", 0.3814, 0.8209, 0.8979], ["O", 0.8613, 0.0058, 0.7682], ["O", 0.4851, 0.697, 0.7544], ["O", 0.4731, 0.9092, 0.8303], ["Si", 0.3608, 0.324, 0.9467], ["Si", 0.6925, 0.6522, 0.8645], ["O", 0.6405, 0.7915, 0.6983], ["O", 0.0846, 0.8858, 0.6574], ["O", 0.0898, 0.5887, 0.7459], ["O", 0.5561, 0.7825, 0.9586], ["Si", 0.0914, 0.6901, 0.917], ["O", 0.9581, 0.4614, 0.6975], ["O", 0.5183, 0.5879, 0.6852], ["Si", 0.4354, 0.6059, 0.7895], ["Si", 0.1044, 0.7979, 0.6185], ["Si", 0.603, 0.4236, 0.838], ["O", 0.9116, 0.2118, 0.8217], ["O", 0.7879, 0.5797, 0.7449], ["O", 0.2329, 0.4458, 0.5168]]}, "structure_after_r2scan_melt": {"lattice_angstrom": [[11.106, 0.0, 0.0], [0.0, 11.106, 0.0], [0.0, 0.0, 32.278]], "sites_fractional": [["Si", 0.0101, 0.9991, 0.4199], ["Ge", 0.21, 0.2186, 0.4183], ["Si", 0.0133, 0.5161, 0.4261], ["Ge", 0.2333, 0.7107, 0.4306], ["Si", 0.4907, 0.0584, 0.4385], ["Ge", 0.7303, 0.2258, 0.4323], ["Si", 0.4752, 0.484, 0.4211], ["Ge", 0.8062, 0.7989, 0.4361], ["Si", 0.1057, 0.3737, 0.3826], ["Ge", 0.3765, 0.1293, 0.3823], ["Si", 0.1295, 0.8606, 0.3855], ["Ge", 0.3728, 0.6219, 0.3811], ["Si", 0.6226, 0.3725, 0.39], ["Ge", 0.8714, 0.1232, 0.3855], ["Si", 0.6342, 0.8624, 0.3928], ["Ge", 0.8794, 0.634, 0.3888], ["Si", 0.9926, 0.2477, 0.3417], ["Ge", 0.2491, 0.9929, 0.3439], ["Si", 0.0022, 0.7484, 0.3425], ["Ge", 0.2395, 0.4933, 0.3421], ["Si", 0.503, 0.2531, 0.3421], ["Ge", 0.7401, 0.9939, 0.3454], ["Si", 0.5098, 0.7494, 0.3438], ["Ge", 0.7491, 0.5021, 0.3467], ["Si", 0.1223, 0.125, 0.3011], ["Ge", 0.3778, 0.375, 0.3011], ["Si", 0.1223, 0.625, 0.3011], ["Ge", 0.3778, 0.875, 0.3011], ["Si", 0.6223, 0.125, 0.3011], ["Ge", 0.8778, 0.375, 0.3011], ["Si", 0.6223, 0.625, 0.3011], ["Ge", 0.8778, 0.875, 0.3011], ["Si", 0.0027, 0.0, 0.2581], ["Ge", 0.2472, 0.25, 0.2581], ["Si", 0.0027, 0.5, 0.2581], ["Ge", 0.2472, 0.75, 0.2581], ["Si", 0.5027, 0.0, 0.2581], ["Ge", 0.7472, 0.25, 0.2581], ["Si", 0.5027, 0.5, 0.2581], ["Ge", 0.7472, 0.75, 0.2581], ["Si", 0.1223, 0.375, 0.215], ["Ge", 0.3778, 0.125, 0.215], ["Si", 0.1223, 0.875, 0.215], ["Ge", 0.3778, 0.625, 0.215], ["Si", 0.6223, 0.375, 0.215], ["Ge", 0.8778, 0.125, 0.215], ["Si", 0.6223, 0.875, 0.215], ["Ge", 0.8778, 0.625, 0.215], ["Si", 0.0027, 0.25, 0.172], ["Ge", 0.2472, 0.0, 0.172], ["Si", 0.0027, 0.75, 0.172], ["Ge", 0.2472, 0.5, 0.172], ["Si", 0.5027, 0.25, 0.172], ["Ge", 0.7472, 0.0, 0.172], ["Si", 0.5027, 0.75, 0.172], ["Ge", 0.7472, 0.5, 0.172], ["Si", 0.1223, 0.125, 0.129], ["Ge", 0.3778, 0.375, 0.129], ["Si", 0.1223, 0.625, 0.129], ["Ge", 0.3778, 0.875, 0.129], ["Si", 0.6223, 0.125, 0.129], ["Ge", 0.8778, 0.375, 0.129], ["Si", 0.6223, 0.625, 0.129], ["Ge", 0.8778, 0.875, 0.129], ["Si", 0.0026, 0.0013, 0.0876], ["Ge", 0.2533, 0.2381, 0.086], ["Si", 0.9992, 0.4955, 0.0901], ["Ge", 0.2387, 0.7543, 0.0849], ["Si", 0.5025, 0.0045, 0.0839], ["Ge", 0.7419, 0.2554, 0.0877], ["Si", 0.5057, 0.504, 0.0868], ["Ge", 0.7416, 0.7561, 0.0858], ["Si", 0.1181, 0.3709, 0.0508], ["Ge", 0.3815, 0.1276, 0.0357], ["Si", 0.1188, 0.8857, 0.0402], ["Ge", 0.3927, 0.6472, 0.0481], ["Si", 0.6151, 0.3743, 0.0413], ["Ge", 0.8901, 0.1445, 0.0501], ["Si", 0.6316, 0.8875, 0.0399], ["Ge", 0.8855, 0.6302, 0.0484], ["Si", 0.9851, 0.2811, 0.0033], ["Ge", 0.2553, 0.9933, 0.9894], ["Si", 0.0043, 0.7426, 0.0013], ["Ge", 0.3429, 0.456, 0.0105], ["Si", 0.5433, 0.2263, 0.9952], ["Ge", 0.7668, 0.0329, 0.0046], ["Si", 0.4744, 0.79, 0.0043], ["Ge", 0.7816, 0.4848, 0.0063], ["O", 0.3155, 0.2959, 0.9167], ["O", 0.1862, 0.3487, 0.5392], ["Si", 0.6464, 0.4481, 0.6628], ["Si", 0.7709, 0.7853, 0.5362], ["Si", 0.6871, 0.3276, 0.5881], ["O", 0.7958, 0.6691, 0.5654], ["O", 0.7373, 0.5406, 0.6379], ["Si", 0.5268, 0.7393, 0.5574], ["O", 0.7564, 0.2074, 0.7581], ["Si", 0.1069, 0.4945, 0.6396], ["Si", 0.8151, 0.6728, 0.9351], ["O", 0.0694, 0.3328, 0.7658], ["O", 0.033, 0.2495, 0.4878], ["O", 0.9398, 0.4545, 0.4637], ["Si", 0.7972, 0.6142, 0.7539], ["O", 0.1105, 0.6705, 0.978], ["O", 0.1498, 0.0045, 0.7374], ["O", 0.2211, 0.103, 0.8725], ["O", 0.3037, 0.4726, 0.781], ["Si", 0.1813, 0.779, 0.83], ["O", 0.875, 0.9318, 0.6945], ["Si", 0.7189, 0.1709, 0.8043], ["Si", 0.1705, 0.2486, 0.5038], ["O", 0.2146, 0.4809, 0.0456], ["O", 0.3336, 0.0699, 0.9466], ["O", 0.428, 0.1411, 0.8702], ["Si", 0.1097, 0.2642, 0.8054], ["O", 0.8879, 0.3806, 0.9861], ["O", 0.2223, 0.4569, 0.6105], ["O", 0.4238, 0.1082, 0.5467], ["O", 0.0084, 0.0967, 0.661], ["O", 0.3767, 0.0429, 0.7999], ["O", 0.1392, 0.9098, 0.8143], ["O", 0.7849, 0.6995, 0.8876], ["O", 0.0557, 0.1169, 0.8057], ["O", 0.3782, 0.9303, 0.6099], ["O", 0.3974, 0.3307, 0.5742], ["O", 0.4412, 0.6169, 0.7431], ["O", 0.4378, 0.6333, 0.8233], ["O", 0.4893, 0.3717, 0.8693], ["O", 0.5119, 0.66, 0.515], ["Si", 0.5078, 0.976, 0.7955], ["O", 0.8669, 0.016, 0.9607], ["Si", 0.7071, 0.5793, 0.59], ["O", 0.5765, 0.6479, 0.5925], ["O", 0.6108, 0.2303, 0.5624], ["O", 0.1163, 0.639, 0.6485], ["Si", 0.4432, 0.6466, 0.9304], ["O", 0.111, 0.9863, 0.956], ["O", 0.2305, 0.1101, 0.6325], ["Si", 0.089, 0.1185, 0.6197], ["O", 0.9231, 0.3782, 0.541], ["O", 0.2508, 0.2362, 0.8095], ["Si", 0.5403, 0.6383, 0.7085], ["O", 0.5371, 0.9233, 0.4255], ["O", 0.2134, 0.6921, 0.7921], ["O", 0.9146, 0.5302, 0.8613], ["O", 0.299, 0.6641, 0.9291], ["Si", 0.4727, 0.2093, 0.5775], ["O", 0.8724, 0.8853, 0.5473], ["O", 0.02, 0.2017, 0.9624], ["O", 0.364, 0.8694, 0.9876], ["O", 0.526, 0.7029, 0.9675], ["O", 0.4628, 0.5031, 0.9318], ["Si", 0.1769, 0.8793, 0.711], ["O", 0.436, 0.4881, 0.4692], ["O", 0.992, 0.8076, 0.6121], ["O", 0.2029, 0.1147, 0.5198], ["Si", 0.44, 0.7573, 0.8488], ["O", 0.4605, 0.1501, 0.6235], ["O", 0.3029, 0.9063, 0.5334], ["Si", 0.4391, 0.8844, 0.71], ["O", 0.5381, 0.447, 0.7925], ["O", 0.3905, 0.0346, 0.4731], ["Si", 0.9188, 0.3378, 0.4938], ["Si", 0.0539, 0.5714, 0.8637], ["O", 0.3083, 0.6996, 0.4791], ["Si", 0.3292, 0.0415, 0.518], ["Si", 0.1801, 0.5514, 0.7834], ["Si", 0.7927, 0.2605, 0.7127], ["O", 0.6772, 0.2892, 0.8284], ["O", 0.8204, 0.2876, 0.6036], ["O", 0.8356, 0.9927, 0.6188], ["Si", 0.8707, 0.0476, 0.664], ["O", 0.0218, 0.283, 0.8464], ["O", 0.5179, 0.9268, 0.7491], ["Si", 0.0108, 0.4251, 0.7277], ["O", 0.8473, 0.7432, 0.7404], ["Si", 0.389, 0.5943, 0.5008], ["Si", 0.9374, 0.9279, 0.5889], ["Si", 0.9631, 0.1494, 0.8507], ["Si", 0.9292, 0.8517, 0.7313], ["O", 0.9196, 0.9171, 0.448], ["Si", 0.2839, 0.419, 0.5675], ["O", 0.9781, 0.0804, 0.893], ["O", 0.6146, 0.0703, 0.8043], ["O", 0.6988, 0.3668, 0.7002], ["O", 0.7923, 0.2767, 0.4806], ["O", 0.1199, 0.0895, 0.4349], ["Si", 0.3438, 0.8352, 0.575], ["O", 0.0754, 0.7155, 0.8564], ["O", 0.1677, 0.8755, 0.6608], ["O", 0.6349, 0.8339, 0.5467], ["O", 0.6038, 0.3496, 0.6283], ["O", 0.6754, 0.5036, 0.8607], ["O", 0.0926, 0.4258, 0.6829], ["O", 0.5129, 0.7721, 0.6894], ["O", 0.9875, 0.4694, 0.6107], ["Si", 0.3224, 0.1501, 0.9073], ["O", 0.7771, 0.7479, 0.4876], ["O", 0.7541, 0.5593, 0.9543], ["O", 0.124, 0.5988, 0.4424], ["Si", 0.9965, 0.0666, 0.9437], ["O", 0.525, 0.2837, 0.9486], ["O", 0.6458, 0.1264, 0.9862], ["Si", 0.0755, 0.9882, 0.7797], ["O", 0.3019, 0.802, 0.8558], ["O", 0.2606, 0.2816, 0.4661], ["O", 0.3092, 0.8345, 0.7249], ["O", 0.7779, 0.6326, 0.8045], ["O", 0.051, 0.2486, 0.6012], ["O", 0.1239, 0.503, 0.8274], ["O", 0.6055, 0.1379, 0.4512], ["O", 0.2254, 0.7637, 0.5917], ["O", 0.0971, 0.5452, 0.9099], ["Si", 0.3638, 0.0499, 0.6372], ["O", 0.0485, 0.0203, 0.5837], ["O", 0.4053, 0.0022, 0.6828], ["Si", 0.3208, 0.1297, 0.8351], ["O", 0.2373, 0.4662, 0.9666], ["Si", 0.9476, 0.3456, 0.5889], ["O", 0.6946, 0.4547, 0.5641], ["O", 0.5004, 0.7215, 0.8925], ["O", 0.9412, 0.9405, 0.7713], ["O", 0.6699, 0.6124, 0.7302], ["O", 0.5169, 0.8627, 0.8271], ["Si", 0.4464, 0.365, 0.9169], ["Si", 0.7872, 0.5901, 0.8513], ["O", 0.7786, 0.1452, 0.681], ["O", 0.0652, 0.7962, 0.7255], ["O", 0.0916, 0.5443, 0.7459], ["O", 0.9004, 0.7576, 0.9617], ["Si", 0.1862, 0.5844, 0.9469], ["O", 0.9258, 0.3094, 0.7102], ["O", 0.5327, 0.5328, 0.6746], ["Si", 0.4303, 0.5416, 0.7852], ["Si", 0.1253, 0.7693, 0.6279], ["Si", 0.5926, 0.4025, 0.8368], ["O", 0.8329, 0.1251, 0.8314], ["O", 0.8802, 0.5043, 0.7419], ["O", 0.3252, 0.5356, 0.541]]}, "structure_after_r2scan": {"lattice_angstrom": [[11.106, 0.0, 0.0], [0.0, 11.106, 0.0], [0.0, 0.0, 32.278]], "sites_fractional": [["Si", 0.0103, 0.9977, 0.4211], ["Ge", 0.2106, 0.2157, 0.4189], ["Si", 0.0146, 0.5104, 0.4277], ["Ge", 0.2319, 0.7071, 0.4296], ["Si", 0.4922, 0.0525, 0.4376], ["Ge", 0.7289, 0.2261, 0.4327], ["Si", 0.4795, 0.4867, 0.4222], ["Ge", 0.8086, 0.7967, 0.4366], ["Si", 0.1055, 0.3695, 0.3838], ["Ge", 0.3794, 0.13, 0.383], ["Si", 0.1296, 0.8623, 0.3862], ["Ge", 0.3747, 0.6214, 0.3816], ["Si", 0.6248, 0.3715, 0.3899], ["Ge", 0.8722, 0.1227, 0.386], ["Si", 0.6359, 0.8625, 0.3924], ["Ge", 0.8835, 0.6338, 0.39], ["Si", 0.9922, 0.2456, 0.3417], ["Ge", 0.2499, 0.9948, 0.3439], ["Si", 0.0042, 0.7471, 0.343], ["Ge", 0.2401, 0.4906, 0.3423], ["Si", 0.5046, 0.2547, 0.3428], ["Ge", 0.7411, 0.9961, 0.3448], ["Si", 0.5094, 0.7499, 0.3444], ["Ge", 0.7483, 0.506, 0.3468], ["Si", 0.1223, 0.125, 0.3011], ["Ge", 0.3778, 0.375, 0.3011], ["Si", 0.1223, 0.625, 0.3011], ["Ge", 0.3778, 0.875, 0.3011], ["Si", 0.6223, 0.125, 0.3011], ["Ge", 0.8778, 0.375, 0.3011], ["Si", 0.6223, 0.625, 0.3011], ["Ge", 0.8778, 0.875, 0.3011], ["Si", 0.0027, 0.0, 0.2581], ["Ge", 0.2472, 0.25, 0.2581], ["Si", 0.0027, 0.5, 0.2581], ["Ge", 0.2472, 0.75, 0.2581], ["Si", 0.5027, 0.0, 0.2581], ["Ge", 0.7472, 0.25, 0.2581], ["Si", 0.5027, 0.5, 0.2581], ["Ge", 0.7472, 0.75, 0.2581], ["Si", 0.1223, 0.375, 0.215], ["Ge", 0.3778, 0.125, 0.215], ["Si", 0.1223, 0.875, 0.215], ["Ge", 0.3778, 0.625, 0.215], ["Si", 0.6223, 0.375, 0.215], ["Ge", 0.8778, 0.125, 0.215], ["Si", 0.6223, 0.875, 0.215], ["Ge", 0.8778, 0.625, 0.215], ["Si", 0.0027, 0.25, 0.172], ["Ge", 0.2472, 0.0, 0.172], ["Si", 0.0027, 0.75, 0.172], ["Ge", 0.2472, 0.5, 0.172], ["Si", 0.5027, 0.25, 0.172], ["Ge", 0.7472, 0.0, 0.172], ["Si", 0.5027, 0.75, 0.172], ["Ge", 0.7472, 0.5, 0.172], ["Si", 0.1223, 0.125, 0.129], ["Ge", 0.3778, 0.375, 0.129], ["Si", 0.1223, 0.625, 0.129], ["Ge", 0.3778, 0.875, 0.129], ["Si", 0.6223, 0.125, 0.129], ["Ge", 0.8778, 0.375, 0.129], ["Si", 0.6223, 0.625, 0.129], ["Ge", 0.8778, 0.875, 0.129], ["Si", 0.0036, 0.0018, 0.0864], ["Ge", 0.251, 0.241, 0.0856], ["Si", 0.9973, 0.5008, 0.0905], ["Ge", 0.2387, 0.7531, 0.0851], ["Si", 0.5036, 0.0061, 0.0837], ["Ge", 0.7432, 0.2556, 0.0879], ["Si", 0.5038, 0.5048, 0.0869], ["Ge", 0.7438, 0.7542, 0.0852], ["Si", 0.1164, 0.3739, 0.0507], ["Ge", 0.3824, 0.1319, 0.0363], ["Si", 0.1184, 0.8847, 0.0396], ["Ge", 0.3925, 0.6467, 0.0474], ["Si", 0.6194, 0.3766, 0.0425], ["Ge", 0.8908, 0.1463, 0.0492], ["Si", 0.6352, 0.8906, 0.0399], ["Ge", 0.8858, 0.6301, 0.0473], ["Si", 0.9853, 0.2846, 0.0024], ["Ge", 0.257, 0.9943, 0.9904], ["Si", 0.0021, 0.7439, 0.9999], ["Ge", 0.3367, 0.4573, 0.0087], ["Si", 0.5453, 0.2317, 0.9956], ["Ge", 0.768, 0.0361, 0.0023], ["Si", 0.4779, 0.794, 0.0058], ["Ge", 0.7784, 0.4836, 0.0073], ["O", 0.321, 0.2963, 0.9171], ["O", 0.1799, 0.3553, 0.5403], ["Si", 0.6514, 0.4563, 0.6657], ["Si", 0.7737, 0.7902, 0.5359], ["Si", 0.6864, 0.3381, 0.5915], ["O", 0.7978, 0.6761, 0.567], ["O", 0.7413, 0.5482, 0.6394], ["Si", 0.5275, 0.7462, 0.5582], ["O", 0.7562, 0.2127, 0.7589], ["Si", 0.1105, 0.498, 0.6399], ["Si", 0.8124, 0.6719, 0.9356], ["O", 0.095, 0.3409, 0.7655], ["O", 0.0308, 0.2446, 0.4895], ["O", 0.9419, 0.4547, 0.4668], ["Si", 0.8137, 0.6235, 0.7561], ["O", 0.1054, 0.6688, 0.9766], ["O", 0.1706, 0.0126, 0.7353], ["O", 0.2343, 0.1058, 0.8706], ["O", 0.3288, 0.4932, 0.7732], ["Si", 0.1897, 0.7887, 0.8269], ["O", 0.8626, 0.9172, 0.6947], ["Si", 0.7307, 0.1671, 0.8048], ["Si", 0.1687, 0.2519, 0.5056], ["O", 0.2089, 0.4848, 0.0438], ["O", 0.3372, 0.0693, 0.947], ["O", 0.4417, 0.1458, 0.8726], ["Si", 0.1346, 0.2782, 0.8066], ["O", 0.8821, 0.3777, 0.9859], ["O", 0.229, 0.4578, 0.6126], ["O", 0.4359, 0.1103, 0.5444], ["O", 0.0107, 0.0832, 0.6629], ["O", 0.3965, 0.0472, 0.8015], ["O", 0.1409, 0.9154, 0.8106], ["O", 0.7941, 0.6872, 0.8872], ["O", 0.0762, 0.129, 0.8051], ["O", 0.382, 0.9385, 0.6087], ["O", 0.3967, 0.3337, 0.5713], ["O", 0.4921, 0.6495, 0.7528], ["O", 0.4374, 0.6283, 0.8292], ["O", 0.4918, 0.3765, 0.8702], ["O", 0.5096, 0.6648, 0.5164], ["Si", 0.5239, 0.9742, 0.7956], ["O", 0.8694, 0.02, 0.9581], ["Si", 0.707, 0.5883, 0.592], ["O", 0.5773, 0.6568, 0.5944], ["O", 0.6156, 0.2364, 0.5661], ["O", 0.122, 0.6414, 0.6485], ["Si", 0.4448, 0.6546, 0.9311], ["O", 0.1143, 0.9866, 0.9559], ["O", 0.2304, 0.1115, 0.6333], ["Si", 0.0887, 0.116, 0.6216], ["O", 0.9201, 0.3691, 0.543], ["O", 0.2774, 0.2512, 0.8115], ["Si", 0.567, 0.6566, 0.7104], ["O", 0.5368, 0.9179, 0.4247], ["O", 0.2264, 0.7035, 0.7886], ["O", 0.9316, 0.5333, 0.8517], ["O", 0.2999, 0.6758, 0.9314], ["Si", 0.4751, 0.2124, 0.5768], ["O", 0.8743, 0.8913, 0.5468], ["O", 0.0277, 0.2052, 0.9626], ["O", 0.3677, 0.8721, 0.9877], ["O", 0.5272, 0.706, 0.9686], ["O", 0.4602, 0.5102, 0.9314], ["Si", 0.1871, 0.8838, 0.7092], ["O", 0.4389, 0.4908, 0.47], ["O", 0.9995, 0.807, 0.6106], ["O", 0.2104, 0.1219, 0.5225], ["Si", 0.4436, 0.7608, 0.8492], ["O", 0.4569, 0.1588, 0.6229], ["O", 0.3044, 0.9115, 0.5327], ["Si", 0.4462, 0.8892, 0.7094], ["O", 0.5554, 0.4505, 0.7962], ["O", 0.3878, 0.0363, 0.4716], ["Si", 0.9184, 0.3357, 0.495], ["Si", 0.0685, 0.5762, 0.8592], ["O", 0.3077, 0.6989, 0.4782], ["Si", 0.3332, 0.046, 0.5177], ["Si", 0.2016, 0.5612, 0.7807], ["Si", 0.8004, 0.2627, 0.7141], ["O", 0.6679, 0.2713, 0.8311], ["O", 0.8186, 0.2985, 0.6083], ["O", 0.838, 0.9887, 0.6197], ["Si", 0.8709, 0.0379, 0.6658], ["O", 0.0471, 0.2919, 0.8479], ["O", 0.5261, 0.9344, 0.7478], ["Si", 0.0219, 0.4295, 0.7293], ["O", 0.8741, 0.7549, 0.7577], ["Si", 0.3886, 0.5983, 0.5013], ["Si", 0.9394, 0.926, 0.5899], ["Si", 0.9841, 0.1586, 0.8497], ["Si", 0.9342, 0.8621, 0.7334], ["O", 0.9178, 0.9148, 0.4491], ["Si", 0.2824, 0.4224, 0.5678], ["O", 0.9923, 0.0888, 0.8925], ["O", 0.643, 0.0513, 0.8052], ["O", 0.7115, 0.3728, 0.7007], ["O", 0.7933, 0.2749, 0.4802], ["O", 0.1196, 0.0869, 0.4365], ["Si", 0.3464, 0.8409, 0.5743], ["O", 0.0828, 0.721, 0.852], ["O", 0.18, 0.8753, 0.6591], ["O", 0.6376, 0.8387, 0.5463], ["O", 0.6002, 0.3645, 0.6311], ["O", 0.6985, 0.4825, 0.8639], ["O", 0.0908, 0.4295, 0.6828], ["O", 0.5261, 0.7821, 0.688], ["O", 0.9935, 0.4717, 0.6103], ["Si", 0.3295, 0.1511, 0.9076], ["O", 0.7804, 0.7485, 0.4879], ["O", 0.7506, 0.5619, 0.9568], ["O", 0.1232, 0.5955, 0.4436], ["Si", 0.0016, 0.0704, 0.9434], ["O", 0.5295, 0.2953, 0.9502], ["O", 0.6476, 0.1314, 0.9852], ["Si", 0.0881, 0.0051, 0.7767], ["O", 0.3087, 0.8147, 0.854], ["O", 0.2555, 0.2836, 0.4666], ["O", 0.3168, 0.832, 0.7229], ["O", 0.7603, 0.6193, 0.8037], ["O", 0.0491, 0.2457, 0.6034], ["O", 0.1546, 0.5074, 0.8262], ["O", 0.6076, 0.1326, 0.451], ["O", 0.2319, 0.7632, 0.5902], ["O", 0.1012, 0.5522, 0.9066], ["Si", 0.3656, 0.0549, 0.6376], ["O", 0.0514, 0.0198, 0.5855], ["O", 0.41, 0.0078, 0.6826], ["Si", 0.3403, 0.1364, 0.8357], ["O", 0.2326, 0.4695, 0.9651], ["Si", 0.9485, 0.3453, 0.5913], ["O", 0.6958, 0.4635, 0.5657], ["O", 0.5018, 0.7323, 0.8936], ["O", 0.9509, 0.9749, 0.7654], ["O", 0.7071, 0.6423, 0.7226], ["O", 0.5262, 0.8559, 0.8247], ["Si", 0.4479, 0.3707, 0.9177], ["Si", 0.7953, 0.581, 0.8499], ["O", 0.7883, 0.1456, 0.6831], ["O", 0.0683, 0.8112, 0.7234], ["O", 0.1074, 0.5502, 0.7448], ["O", 0.8977, 0.7605, 0.9601], ["Si", 0.1869, 0.5911, 0.945], ["O", 0.9351, 0.3094, 0.7156], ["O", 0.5408, 0.5382, 0.6826], ["Si", 0.4548, 0.5524, 0.7871], ["Si", 0.1324, 0.7707, 0.6269], ["Si", 0.6031, 0.3959, 0.8399], ["O", 0.8543, 0.1384, 0.8301], ["O", 0.8958, 0.5105, 0.7447], ["O", 0.3222, 0.5396, 0.5407]]}, "definitions": "The barrier for holes is the channel's valence edge less the insulator's, and that for electrons is the insulator's conduction edge less the channel's. By our own rule, the glass's valence edge passes over one filled level for every 20 anions, which in oxides usually puts it 0.2 to 0.7 eV under the highest, and with nitrogen can put it further. Its conduction edge passes over up to as many empty levels that are spread over fewer than ten atoms.", "run_times": ["r²SCAN and HSE06 on the channel's crystal in our DFT code (8 atoms): 40 s on 16 vCPUs (AMD EPYC).", "melt, quench and vibrations of the glass with PET-MAD, 6 runs (117 atoms): 2,438 to 2,602 s each on 4 vCPUs (AMD EPYC).", "r²SCAN relaxation of the glass in our DFT code, 6 runs (117 atoms): 114 to 294 s each on 16 vCPUs (AMD EPYC, Intel Xeon).", "levels of the glass in our DFT code, once with HSE06 and twice with dielectric-dependent PBE0, 6 runs (117 atoms): 205 to 374 s each on 16 vCPUs (AMD EPYC, Intel Xeon).", "melt and quench of the insulator on the channel with PET-MAD, 4 runs (239 atoms): 703 to 1,371 s each on 16 vCPUs (AMD EPYC, Intel Xeon).", "r²SCAN dynamics of the stack in our DFT code, 156 runs (239 atoms): 469 to 3,147 s each on 16 vCPUs (AMD EPYC, Intel Xeon).", "r²SCAN relaxation of the stack in our DFT code, 8 runs (239 atoms): 106 to 227 s each on 16 vCPUs (AMD EPYC)."]}